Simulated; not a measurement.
{"formula": "SbSI", "space_group": "Pnma", "property": "orbital make-up of the electronic states", "method": {"name": "r²SCAN+rVV10, with Löwdin's projections of the states", "program": "our DFT code", "known_error": "In our tests on 61 crystals, our DFT code and VASP agreed within 0.05 eV on a centre and 1 point on a share nine times in ten, but another choice of orbitals often changes a share by 10 to 60% of itself, and typically moves a centre by 0.1 eV, or by 0.3 for an early metal's d and 0.7 for a metal's p."}, "notes": ["Our DFT code projects the states on free atoms' orbitals, made orthogonal by Löwdin's method, and our own script averages over energy, so counts and shares are approximate.", "A shell's centre is the mean energy of the middle 80% of its filled states, over all its element's atoms, and its marks are the means around their 10% and 90% points. Its count includes its share of the bonds, so a formally empty shell has one too.", "Energies are from the valence-band top, and states are counted down to −17 eV. A shell may have gaps between its marks, so its centre is a mean and needn't be a level. Weight in a distant band can pull a mark far out, and the centre too.", "The shares of the highest filled and the lowest empty state are means over any states that are degenerate with them. Those within 0.3 eV can differ, since a flatter band nearby can outweigh that state.", "The rest of the states lies in shells that aren't named, such as most elements' outer s, or in no orbital, as between the atoms.", "These states are calculated without spin–orbit coupling, which would split I 5p and Sb 5p.", "The remaining notes are on the crystal's structure and ground state.", "The gap in r²SCAN+rVV10 is typically 20 to 30% too narrow, by our tests.", "With spin–orbit coupling a gap in r²SCAN+rVV10 is usually too narrow, so it needn't be nearer the real one than the gap without."], "caution": "The crystal's structure or ground state is in some doubt; see the notes after the results.", "structure": {"cell": {"a": 8.635, "b": 4.087, "c": 10.226}, "sites": [["Sb", "4c", 0.1172, 0.25, 0.1241], ["S", "4c", 0.3458, 0.25, 0.455], ["I", "4c", 0.0094, 0.25, 0.673]], "relaxed_in": "r²SCAN+rVV10", "starting_structure": "a calculated one from the Materials Project"}, "values": {"filled_shells": {"Sb 5s": {"electrons_per_atom": 1.9, "centre_eV": -7.91, "lower_mark_eV": -12.5, "upper_mark_eV": -1.1}, "Sb 5p": {"electrons_per_atom": 2.4, "centre_eV": null, "lower_mark_eV": null, "upper_mark_eV": -1.3}, "S 3p": {"electrons_per_atom": 4.5, "centre_eV": -2.56, "lower_mark_eV": null, "upper_mark_eV": -0.6}, "I 5p": {"electrons_per_atom": 5.3, "centre_eV": -1.57, "lower_mark_eV": -3.8, "upper_mark_eV": -0.4}}, "shares_within_0.3_eV_of_the_valence_band_top_percent": {"I 5p": 53, "S 3p": 28, "Sb 5s": 10, "Sb 5p": 6, "the rest": 2}, "shares_within_0.3_eV_of_the_conduction_band_bottom_percent": {"Sb 5p": 63, "I 5p": 15, "S 3p": 7, "Sb 5s": 1, "the rest": 14}, "shares_of_the_highest_filled_state_percent": {"I 5p": 63, "S 3p": 20, "Sb 5s": 10, "Sb 5p": 6, "the rest": 1}, "shares_of_the_lowest_empty_state_percent": {"Sb 5p": 67, "I 5p": 10, "S 3p": 5, "Sb 5s": 2, "the rest": 16}}, "ground_state": {"method": "r²SCAN+rVV10", "program": "our DFT code", "energy_above_hull_meV_per_atom": 0, "magnetic_order": "none"}, "notes_on_the_results": {"notes": ["Part of Sb 5p lies far down, among the s bands, which pull its lower mark down to −11.2 eV, and can pull its centre too, which comes out at −3.92 eV, so neither is given as a value.", "Part of S 3p lies far down, among the s bands, which pull its lower mark down to −6.0 eV, so that isn't given as a value.", "The remaining notes are on the crystal's structure and ground state.", "The crystal's relaxation began in space group Pna2_1 with 12 atoms in the primitive cell, and ended within 0.03 Å of the higher symmetry of space group Pnma.", "Only estimates put some other structures of this formula higher, so one may still be lower. They rest on stored DFT results in our DFT code's r²SCAN, shifted by a fit to the scale of our DFT code's r²SCAN+rVV10. Only the shift depends on structures that a learned potential relaxed."]}, "run_times": {"this_property": ["Our DFT code, r²SCAN+rVV10 single point with density of states (12 atoms, 54 k-points, 588-point k-mesh for the density of states): 29 s on 16 vCPUs (AMD EPYC)."]}}